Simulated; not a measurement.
{"formula": "SiC", "space_group": "P3m1", "property": "piezoelectric response", "method": {"name": "r²SCAN, from the Berry phases and stresses of strained cells, the Born charges and the vibrations at Γ, at 0 K", "program": "our DFT code", "known_error": "In our tests of r²SCAN on three crystals like wurtzite, d₃₃ was 2 to 20% from the measured one, and a soft crystal's coefficients, or those whose electrons' and atoms' parts largely cancel, can be much further off."}, "notes": ["The coefficients are the independent ones of one domain, in Voigt's notation, with x along a and y in the plane of a and b. e is for a held strain, and d for a free crystal.", "The remaining notes are on the crystal's structure and ground state.", "The gap in r²SCAN is typically 20 to 30% too narrow, by our tests."], "caution": "Some of these results are doubtful; see the notes after them.", "values": {"largest_longitudinal_e_C_per_m2": 0.06, "largest_longitudinal_d_pC_per_N": 0.1, "largest_shear_d_pC_per_N": 0.2, "size_of_hydrostatic_d_pC_per_N": 0.0, "largest_longitudinal_g_mV_m_per_N": 1.2, "largest_thickness_coupling_k2_percent": 0.0, "largest_shear_thickness_coupling_k2_percent": 0.0, "largest_clamped_film_e31f_C_per_m2": 0.04, "largest_harvesting_figure_GPa": 0.0, "e_C_per_m2": {"e15": 0.02, "e22": 0.03, "e31": -0.02, "e33": 0.06}, "d_pC_per_N": {"d15": 0.1, "d22": 0.1, "d31": 0.0, "d33": 0.1}, "elastic_constants_GPa": {"C11": 531, "C12": 104, "C13": 51.5, "C33": 576, "C44": 173, "C14": -33.5}}, "structure": {"cell": {"a": 3.078, "c": 12.593}, "sites": [["Si", "1a", 0, 0, 0], ["Si", "1a", 0, 0, 0.4005], ["Si", "1b", "1/3", "2/3", 0.2001], ["Si", "1b", "1/3", "2/3", 0.6005], ["Si", "1c", "2/3", "1/3", 0.8003], ["C", "1a", 0, 0, 0.15], ["C", "1a", 0, 0, 0.5509], ["C", "1b", "1/3", "2/3", 0.3505], ["C", "1b", "1/3", "2/3", 0.7505], ["C", "1c", "2/3", "1/3", 0.9503]], "relaxed_in": "r²SCAN", "starting_structure": "a calculated one from the Materials Project"}, "ground_state": {"method": "r²SCAN", "program": "our DFT code", "energy_above_hull_meV_per_atom": 0, "magnetic_order": "none"}, "notes_on_the_results": {"notes": ["The longitudinal e is largest in size along c, at +0.06 C/m². Of that, −0.93 comes from the electrons with the atoms held, and +0.99 from the atoms' shifts, which follow the vibration at 788 cm⁻¹ (70% C and 30% Si, by kinetic energy).", "A plate's most nearly longitudinal thickness vibration has a coupling k² of under 0.1%, however the plate is cut. A shear thickness vibration's k² is under 0.1% in any cut.", "In a film that its substrate holds in the plane, the transverse coefficient e₃₁,f, which is the charge on its faces for a stretch in the plane, is up to 0.04 C/m² in size, with the film's normal along (x, y, z) = (0.00, 0.91, 0.41). The harvesting figure e₃₁,f²/ε is under 0.1 GPa.", "In size, the largest longitudinal d is 0.1 pC/N, along c. The largest voltage coefficient g of a plate with electrodes on its faces, which is d over the free crystal's permittivity, both along its normal, is 1.2 mV m/N, along c. The largest shear coefficient of any cut is 0.2 pC/N in size, with the field along a, and the shear in a plane that contains the field. The hydrostatic coefficient, which is the polarisation that an equal pressure on all sides gives, is 0.0 pC/N in size. For a field along the polar axis, in whichever sense gives the larger result, the least of the three principal strain coefficients is 0.0 pC/N. That is no further from zero than its error of 0.8 pC/N, so its sign isn't settled.", "No total e here reaches 0.1 C/m², and two programs' values can differ by 0.02 C/m², so e and the figures that follow from it are rough.", "The remaining notes are on the crystal's structure and ground state.", "Another structure of this formula is level with the crystal within the error of its estimate. The estimate rests on a stored DFT result in VASP's r²SCAN, shifted by a fit to the scale of our DFT code's r²SCAN. Only the shift depends on a structure that a learned potential relaxed."]}, "run_times": {"this_property": ["Our DFT code, r²SCAN DFPT Γ-point phonons, permittivity and Born charges with their ground state (10 atoms, 144 k-points, 896-point k-mesh for the field's response in a reduced basis): 66 s on 16 vCPUs (AMD EPYC).", "Our DFT code, r²SCAN single point with Berry-phase polarisation, 5 runs (10 atoms, 128 k-points): 8 to 14 s each on 4 vCPUs (AMD EPYC), summing to 57 s.", "Together these used 21 vCPU-minutes."]}}